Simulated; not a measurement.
{"formula": "Cs2AgVS4", "space_group": "Fddd", "property": "relaxed structure and ground state", "method": {"name": "PBE", "program": "dft", "in_general": "The crystal is relaxed with density functional theory in a plane-wave PAW code, using PBE, a GGA functional, with spin. DFT starts from a learned potential's guess (PET-MAD or PET-OMat) where that lies near the starting structure, and from the starting structure too where the guess goes far. A few collinear magnetic orders are tried wherever a moment survives, and the relaxation keeps the starting symmetry unless such an order lowers it. All this is at 0 K, for perfectly ordered crystals, without zero-point energy, spin–orbit coupling, a Hubbard U or long-range dispersion forces."}, "structure": {"origin_choice": 2, "cell": {"a": 5.861, "b": 14.379, "c": 24.881}, "sites": [["Cs", "16g", 0.125, 0.125, 0.4471], ["Ag", "8a", 0.125, 0.125, 0.125], ["V", "8b", 0.125, 0.125, 0.625], ["S", "32h", 0.0783, 0.2843, 0.9266]], "relaxed_in": "PBE", "starting_structure": "a measured one from the Crystallography Open Database", "before_relaxation": {"space_group": "Fddd", "origin_choice": 2, "cell": {"a": 5.846, "b": 13.943, "c": 24.241}, "sites": [["Cs", "16g", 0.125, 0.125, 0.446], ["Ag", "8a", 0.125, 0.125, 0.125], ["V", "8b", 0.125, 0.125, 0.625], ["S", "32h", 0.0788, 0.2821, 0.9278]]}}, "values": {"volume_Å3_per_atom": 32.76, "density_g_per_cm3": 3.5, "formation_energy_eV_per_atom": -1.014, "band_gap_eV": 1.4, "least_direct_gap_eV": 1.56, "magnetic_order": "none"}, "measured": ["Measured at an unlisted temperature: a = 5.846 Å, b = 13.943 Å and c = 24.241 Å (Tillinski et al., Zeitschrift für anorganische und allgemeine Chemie, 1998; COD 1509287). The relaxed volume is 6.1% larger. In the measured cell, the relaxed fractional coordinates put every atom within 0.05 Å of its measured place."], "notes_on_the_results": {"notes": ["Relaxed Cs₂AgVS₄: space group Fddd, 16 atoms in the primitive cell, 32.76 Å³ per atom, 3.50 g/cm³", "Neighbours: Cs has 8 S at 3.54 to 3.97 Å. Ag has 4 S at 2.52 Å and 2 V at 2.93 Å [AgS₄ tetrahedron, angles 93 to 119°]. V has 4 S at 2.18 Å and 2 Ag at 2.93 Å [VS₄ tetrahedron, angles 107 to 114°]. S has 1 V at 2.18 Å, 1 Ag at 2.52 Å (V–S–Ag 77°) and 4 Cs at 3.54 to 3.97 Å.", "Formation energy: −1.014 eV per atom, from bcc Cs (space group Im-3m), fcc Ag (space group Fm-3m), bcc V (space group Im-3m) and orthorhombic S₈ (space group Fddd).", "Magnetism: no moments survive from a start with parallel spins.", "Band gap (PBE): 1.40 eV, indirect, from a point near k = (0.51, 0, 0.05) to Γ. The least direct gap is 1.56 eV, at a point near k = (0.49, 0, 0.05). Here k is in the reciprocal axes of the conventional cell."]}, "run_times": {"this_calculation": ["PBE single point, 2 runs (16 atoms): 13 s (20 k-points, spin-polarised) and 24 s (80 k-points) on 4 vCPUs (AMD EPYC).", "PBE relaxation (16 atoms, 20 k-points, 6 steps): 16 s on 4 vCPUs (AMD EPYC).", "PBE single point with band energies, 2 runs (16 atoms, 20 k-points): 8 s (bands at 60 k-points) and 11 s (bands at 46 k-points) on 16 vCPUs.", "PBE single point with band energies (16 atoms, 20 k-points, bands at 29 k-points): 22 s on 4 vCPUs (AMD EPYC).", "Together these used 10 vCPU-minutes."]}}